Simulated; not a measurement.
{"property": "how strain changes a point defect's energies", "host": "fcc Rh", "formula": "Rh", "defect": "Mo on a site of Rh", "symbol": "Mo_Rh", "method": "Plane-wave PAW DFT, in a supercell of 108 sites with 6×6×6 k-points, Methfessel–Paxton smearing of 0.2 eV and the defect's own symmetry, at 0 K and without vibrations, dispersion or spin–orbit coupling. It started on that site and was rattled and relaxed, and no other site was searched. PBEsol relaxed the atoms to 0.005 eV/Å without strain, and to 0.01 at each strain of the series. r²SCAN and RPBE each moved the atoms again, without strain. Each method has its own lattice and elastic constants, and its cutoff's middle is 390 eV in PBEsol, 450 eV in r²SCAN and 390 eV in RPBE. Each relaxed cell was searched for lower electronic states of that symmetry. A strained one starts from the unstrained structure and magnetic order, so another form may come lower under strain. Dipoles come from the stress less the perfect supercell's, averaged over the defect's own symmetry.", "known_error": "On about 4×4×4 k-points the main method (PBEsol, or RPBE in Fe, Co and Ni) missed 63 measured volumes of solutes and vacancies in elemental metals by just over 25% of their mean size on average, with every clear sign right, which narrowly fails a mark that was set beforehand. It was worst in iron and for both vacancies that were checked, whose contractions came out about twice the measured ones. No compound was checked. The series' departures from straight lines depend on the k-mesh, and are unsure.", "definitions": "Strain and stress are positive in tension. The conventional cell's a lies along x and its b in the plane of x and y, and tensors are listed as xx, yy, zz, yz, xz and xy. The elastic dipole is minus the formation energy's slope in the strain, with the atoms' chemical potentials fixed. The relaxation volume is that energy's slope in the pressure, where 1 Å³ is 6.24 meV/GPa. It's the crystal's change of volume at a fixed number of sites. An atom's listed neighbours are only its nearest, and may leave out bonds that are over about a tenth longer. Under biaxial strain the crystal is a film on the named plane with a free face, and under uniaxial stress a bar along the named direction with free sides, both by linear elasticity.", "notes": [], "host_crystal": {"space_group": "Fm-3m", "a_b_c_Å": {"PBEsol": [3.78, 3.78, 3.78], "r²SCAN": [3.8, 3.8, 3.8], "RPBE": [3.853, 3.853, 3.853]}, "volume_per_atom_Å3": {"PBEsol": 13.5, "r²SCAN": 13.72, "RPBE": 14.3}, "bulk_modulus_GPa": {"PBEsol": 296, "r²SCAN": 282, "RPBE": 239}, "elastic_constants_in_PBEsol_GPa": {"C11": 473, "C12": 208, "C44": 214}}, "structure_in_PBEsol": {"point_group_within_0.04_Å": "m-3m", "in_words": "One Mo has 12 Rh at 2.66 Å, and lies on a site of Rh, which in the perfect crystal has 12 neighbours at a mean 2.67 Å.", "nearest_atoms_Å": ["Mo 0.00 0.00 0.00", "Rh 1.88 1.88 0.00", "Rh 1.88 0.00 1.88", "Rh 1.88 0.00 -1.88", "Rh -1.88 1.88 0.00", "Rh -1.88 -1.88 0.00", "Rh 0.00 -1.88 -1.88", "Rh -1.88 0.00 1.88", "Rh 0.00 1.88 1.88", "Rh 0.00 -1.88 1.88", "Rh 1.88 -1.88 0.00", "Rh -1.88 0.00 -1.88", "Rh 0.00 1.88 -1.88"]}, "Bader_charges_and_volumes_in_PBEsol": "Mo +1.00 e and 12.0 Å³", "elastic_dipole_eV": {"PBEsol": [2.8, 2.8, 2.8, 0.0, 0.0, 0.0], "r²SCAN": [2.7, 2.7, 2.7, 0.0, 0.0, 0.0], "RPBE": [2.0, 2.0, 2.0, 0.0, 0.0, 0.0]}, "relaxation_volume_Å3": {"PBEsol": 1.5, "r²SCAN": 1.5, "RPBE": 1.3}, "slopes_of_the_formation_energy": {"meV_per_%_of_biaxial_strain": {"(1 1 1)": {"PBEsol": -41, "r²SCAN": -40, "RPBE": -30}}, "meV_per_%_of_strain_under_uniaxial_stress": {"[1 0 0]": {"PBEsol": -11, "r²SCAN": -11, "RPBE": -8}}}, "agreement_of_the_methods": "Each of the defect's volumes and slopes has 3 methods. Of the 3 that aren't close to zero, they agree on every sign, and their range is a median 26% of the largest size. With PBEsol on 8×8×8 k-points, the relaxation volume of the defect is 1.5 Å³ against 1.5, which differs by 0% of the host's volume per atom. Its dipole's components change by up to 0.0 eV and its principal values by 0.0, of at most 2.8.", "series_in_PBEsol": {"hydrostatic_pressure": {"volume_change_%": [-1.5, 0.0, 1.5], "pressure_GPa": [4.63, 0.0, -4.26], "defect": {"change_in_formation_energy_meV": [43, 0, -40], "mean_distance_from_Mo_to_its_12_nearest_Rh_Å": [2.647, 2.659, 2.671]}}, "biaxial_strain_on_(1 1 1)": {"strain_%": [-2.0, -1.0, 0.0, 1.0, 2.0], "stress_GPa": [-14.8, -6.96, 0.0, 6.14, 11.53], "volume_change_per_unit_strain": 1.47, "defect": {"change_in_formation_energy_meV": [90, 43, 0, -39, -75], "mean_distance_from_Mo_to_its_12_nearest_Rh_Å": [2.635, 2.648, 2.659, 2.671, 2.683]}}, "uniaxial_stress_along_[1 0 0]": {"strain_%": [-1.0, 0.0, 1.0], "stress_GPa": [-3.49, 0.0, 3.43], "volume_change_per_unit_strain": 0.39, "defect": {"change_in_formation_energy_meV": [10, 0, -11], "mean_distance_from_Mo_to_its_12_nearest_Rh_Å": [2.656, 2.659, 2.662]}}}, "run_times": ["PBEsol relaxation, in the DFT code (108 atoms): 43 s on 32 vCPUs (AMD EPYC).", "PBEsol relaxation and search for lower states of the perfect supercell, in the DFT code, 2 runs (108 atoms): 90 to 212 s each on 32 vCPUs (AMD EPYC, Intel Xeon).", "PBEsol relaxation and search for lower states, in the DFT code, 2 runs (108 atoms): 371 to 481 s each on 32 vCPUs (AMD EPYC).", "PBEsol relaxations and searches for lower states under strain of the perfect supercell, in the DFT code, 3 runs (108 atoms): 235 to 547 s each on 32 vCPUs (AMD EPYC).", "PBEsol relaxations and searches for lower states under strain, in the DFT code, 3 runs (108 atoms): 884 to 1,947 s each on 32 vCPUs (AMD EPYC).", "r²SCAN relaxation and search for lower states of the perfect supercell, in the DFT code (108 atoms): 166 s on 32 vCPUs (AMD EPYC).", "r²SCAN relaxation and search for lower states, in the DFT code (108 atoms): 673 s on 32 vCPUs (AMD EPYC).", "RPBE relaxation and search for lower states of the perfect supercell, in the DFT code (108 atoms): 82 s on 32 vCPUs (AMD EPYC).", "RPBE relaxation and search for lower states, in the DFT code (108 atoms): 423 s on 32 vCPUs (AMD EPYC)."]}